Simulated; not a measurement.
{"formula": "BeZnGe2As4", "space_group": "I-4", "property": "Raman spectrum", "method": {"name": "harmonic modes at Γ, from force constants, Born charges and Raman tensors by perturbation theory in r²SCAN, with Placzek's formula for a powder's areas at 532 nm and 300 K, off resonance", "program": "The DFT code, with our own scripts for the modes, their symmetries and their areas", "known_error": "In our tests on 40 insulators, half of 110 measured Raman lines were met within 1.4%, and nine in ten within 7%; the line of largest area was the one that is measured strongest in 8 of 10 crystals (whose spectra we took from memory), and no efficiency was set against a measured one."}, "notes": ["Strongest means of largest area. Widths aren't calculated, and a narrow line may stand taller.", "Only a few kinds of bond are examined in naming a mode's motion, so it may also stretch others.", "Polar modes are given at their transverse frequencies, with only the Raman area that is scattered within about 15 cm⁻¹ of those. Their longitudinal and oblique waves scatter at other frequencies, and are left out of the lines, the total and the shares.", "Stability away from Γ wasn't calculated."], "caution": "Some of these results are doubtful; see the notes after them.", "values": {"lines_allowed_by_symmetry": 15, "strongest_line_cm-1": 474, "strongest_line_percent_of_area": 23, "strongest_line_efficiency_1e-9_per_cm_per_sr": 7200, "total_efficiency_1e-9_per_cm_per_sr": 32000, "lines": [{"frequency_cm-1": 90, "symmetry": "E", "area_percent_of_strongest": 3, "kinetic_energy_and_motion": "As 52%, Ge 25%, Zn 22%"}, {"frequency_cm-1": 108, "symmetry": "B", "area_percent_of_strongest": 1, "kinetic_energy_and_motion": "Zn 42%, As 35%, Ge 24%"}, {"frequency_cm-1": 125, "symmetry": "E", "area_percent_of_strongest": 61, "kinetic_energy_and_motion": "As 56%, Ge 27%"}, {"frequency_cm-1": 140, "symmetry": "B", "area_percent_of_strongest": 21, "kinetic_energy_and_motion": "As 58%, Ge 36%"}, {"frequency_cm-1": 190, "symmetry": "A", "area_percent_of_strongest": 85, "kinetic_energy_and_motion": "As 100%"}, {"frequency_cm-1": 202, "symmetry": "A", "area_percent_of_strongest": 32, "kinetic_energy_and_motion": "As 100%"}, {"frequency_cm-1": 221, "symmetry": "E", "area_percent_of_strongest": 20, "kinetic_energy_and_motion": "Zn 46%, As 38%; stretches Zn–As"}, {"frequency_cm-1": 222, "symmetry": "A", "area_percent_of_strongest": 7, "kinetic_energy_and_motion": "As 100%"}, {"frequency_cm-1": 246, "symmetry": "B", "area_percent_of_strongest": 2, "kinetic_energy_and_motion": "Zn 37%, As 35%, Ge 27%; stretches Zn–As"}, {"frequency_cm-1": 258, "symmetry": "B", "area_percent_of_strongest": 19, "kinetic_energy_and_motion": "As 56%, Ge 36%"}, {"frequency_cm-1": 258, "symmetry": "E", "area_percent_of_strongest": 11, "kinetic_energy_and_motion": "Ge 52%, As 45%"}, {"frequency_cm-1": 273, "symmetry": "E", "area_percent_of_strongest": 35, "kinetic_energy_and_motion": "Ge 53%, As 43%"}, {"frequency_cm-1": 276, "symmetry": "B", "area_percent_of_strongest": 27, "kinetic_energy_and_motion": "As 51%, Ge 48%"}, {"frequency_cm-1": 474, "symmetry": "E", "area_percent_of_strongest": 100, "kinetic_energy_and_motion": "Be 93%; stretches Be–As"}, {"frequency_cm-1": 508, "symmetry": "B", "area_percent_of_strongest": 19, "kinetic_energy_and_motion": "Be 92%; stretches Be–As"}], "optical_modes_by_where_symmetry_allows_them": {"Raman": "3A", "Raman and infrared": "6B + 6E"}, "mean_electronic_permittivity": 12.16}, "structure": {"cell": {"a": 5.53, "c": 11.049}, "sites": [["Be", "2a", 0, 0, 0], ["Zn", "2c", 0, 0.5, 0.25], ["Ge", "2b", 0, 0, 0.5], ["Ge", "2d", 0, 0.5, 0.75], ["As", "8g", 0.2363, 0.2369, 0.12]], "relaxed_in": "r²SCAN", "starting_structure": "a calculated one from the Open Quantum Materials Database"}, "ground_state": {"method": "r²SCAN", "program": "dft", "energy_above_hull_meV_per_atom": 9, "magnetic_order": "none"}, "notes_on_the_results": {"notes": ["The line at 190 cm⁻¹ is 85% as strong as the strongest, so a small error could make them change places.", "With a least direct gap of only 1.18 eV in r²SCAN, the Raman strengths are rough, and in our test a gap of 1.2 eV gave ZnO the wrong strongest line. They grow fast as a gap narrows, so any error in the gap shows in them, and a laser of 2.33 eV that is near the real gap, or above it, gives other strengths, by resonance.", "The remaining notes are on the crystal's structure and ground state.", "At its size, the gap in r²SCAN is typically 20 to 40% too narrow, by our tests, and can be under half the real one."]}, "run_times": {"this_property": ["r²SCAN DFPT Γ-point phonons, permittivity and Born charges with their ground state (8 atoms, 128 k-points, 432-point k-mesh for the density and further k-points of its own for the field's response): 2.1 min on 16 vCPUs (AMD EPYC).", "r²SCAN DFPT Raman tensors and χ⁽²⁾ with their ground state (8 atoms, 4×4×4 k-mesh, 10×10×10 k-mesh for the density and further k-points of its own for the field's response): 10 min on 16 vCPUs (AMD EPYC).", "Together these used 3.3 vCPU-hours."]}}